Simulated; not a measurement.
{"formula": "Al5C3N", "space_group": "P6_3mc", "property": "surface energy and band edges", "of": {"face": "(1 0 -1 0)", "termination": "Al3CN, with Al4C4 at 0.95 Å beneath it as cut"}, "method": {"name": "r²SCAN on a slab, with HSE06 for the band edges that are marked so", "program": "dft", "known_error": "In our tests on ten faces, ionisation energies were on average 0.4 eV off in HSE06 and 0.8 in r²SCAN, and up to 1.1 and 1.7 too low (MgO), and seven faces' affinities 0.3 and 0.4 eV off on average, and up to 0.9 and 1.2; the surface energy is untested."}, "notes": ["The band edges are the crystal's own, and leave out the face's states in the gap.", "The cut breaks 11.2 Al–C (1.92 to 2.18 Å) and 2.8 Al–N (2.01 Å) bonds per nm², for the two new faces together.", "The slab is bare and stoichiometric. A learned potential (PET-OMat) chose its cut and starting positions, from which r²SCAN relaxed it, with its middle held. A reconstruction may have been missed.", "The remaining notes are on the crystal's structure and ground state.", "A real form can lie above another if it is made at high pressure or temperature. DFT can also misrank two forms, as r²SCAN puts rutile above anatase, and hcp Co above bcc.", "The gap in r²SCAN is typically 20 to 30% too narrow, by our tests."], "caution": "The crystal's structure or ground state is in some doubt; see the notes after the results.", "values": {"surface_energy_J_per_m2": 1.64, "ionisation_energy_eV": 4.18, "electron_affinity_eV": 3.03, "ionisation_energy_hse06_eV": 4.49, "electron_affinity_hse06_eV": 2.86, "gap_at_face_eV": 1.04, "filled_surface_states_above_valence_top_eV": 0.11, "tensile_surface_stress_averaged_over_directions_N_per_m": 0.4, "outer_atoms_move_out_from_slab_middle_A": {"Al": {"least": -0.44, "greatest": 0.05}, "C": 0.1, "N": -0.37}}, "structure": {"cell": {"a": 3.289, "c": 21.682}, "sites": [["Al", "2a", 0, 0, 0], ["Al", "2a", 0, 0, 0.1883], ["Al", "2b", "1/3", "2/3", 0.0846], ["Al", "2b", "1/3", "2/3", 0.3028], ["Al", "2b", "1/3", "2/3", 0.8946], ["C", "2a", 0, 0, 0.0985], ["C", "2a", 0, 0, 0.3455], ["C", "2b", "1/3", "2/3", 0.9817], ["N", "2b", "1/3", "2/3", 0.218]], "relaxed_in": "r²SCAN", "starting_structure": "a measured one from the Crystallography Open Database", "slab": {"atoms": 108, "thickness_A": 17.1, "surface_cell": {"a": 3.29, "b": 21.68, "gamma": 90.0}}}, "ground_state": {"method": "r²SCAN", "program": "dft", "energy_above_hull_meV_per_atom": 54, "magnetic_order": "none"}, "notes_on_the_results": {"notes": ["The remaining notes are on the crystal's structure and ground state.", "Another structure of this formula, one from the Materials Project in space group P6_3/mmc, lies 8 meV per atom below the crystal."]}, "run_times": {"this_property": ["The learned potential PET-OMat, first guess at the structure, which DFT may not use (18 atoms): 12 s on 4 vCPUs (AMD EPYC).", "The learned potential PET-OMat, screening and relaxations of candidate slabs, 6 runs: from 10 s (at most 128 atoms) to 3.5 min (at most 128 atoms, 11 faces) on 16 vCPUs, summing to 12 min.", "r²SCAN single point, 6 runs: from 3 s (18 atoms, 98 k-points) to 66 s (72 atoms, 4 k-points, cell with vacuum) on 4 vCPUs, summing to 2.1 min.", "r²SCAN single point, 10 runs: from 7 s (18 atoms, 867 k-points) to 4.2 min (270 atoms, 3 k-points, cell with vacuum) on 16 vCPUs, summing to 15 min.", "r²SCAN relaxation in a fixed cell, 6 runs (cell with vacuum): from 51 s (72 atoms, 5 k-points, 5 steps) to 29 min (270 atoms, 2 k-points, 5 steps) on 16 vCPUs, summing to 45 min.", "r²SCAN single point with band energies, 3 runs (cell with vacuum): from 4.2 min (108 atoms, 7 k-points, bands at 16 k-points) to 23 min (270 atoms, 3 k-points, bands at 10 k-points) on 16 vCPUs, summing to 36 min.", "r²SCAN single point with band energies, 2 runs (18 atoms, bands at 1 k-point): 3 s (49 k-points) and 5 s (128 k-points) on 4 vCPUs (AMD EPYC).", "HSE06 single point, 3 runs: from 35 s (18 atoms, 128 k-points) to 50 min (126 atoms, 3 k-points, cell with vacuum) on 16 vCPUs (Intel Xeon), summing to 62 min.", "HSE06 single point (180 atoms, 2 k-points, cell with vacuum): 1.8 h on 32 vCPUs (Intel Xeon).", "Together these used 104 vCPU-hours.", "These runs were for 4 cuts of its faces together."]}}